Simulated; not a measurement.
{"formula": "Hg3O(AsO4)", "space_group": "P2_1/c", "property": "orbital make-up of the electronic states", "method": {"name": "r²SCAN, with Löwdin's projections of the states", "program": "our DFT code", "known_error": "In our tests on 61 crystals, our DFT code and VASP agreed within 0.05 eV on a centre and 1 point on a share nine times in ten, but another choice of orbitals often changes a share by 10 to 60% of itself, and typically moves a centre by 0.1 eV, or by 0.3 for an early metal's d and 0.7 for a metal's p."}, "notes": ["Our DFT code projects the states on free atoms' orbitals, made orthogonal by Löwdin's method, and our own script averages over energy, so counts and shares are approximate.", "A shell's centre is the mean energy of the middle 80% of its filled states, over all its element's atoms, and its marks are the means around their 10% and 90% points. Its count includes its share of the bonds, so a formally empty shell has one too.", "What a shell has below the lowest energy that is counted, as in the 2s bands of N, O and F, is left out, so its count can be short.", "Energies are from the valence-band top, and states are counted down to −12 eV, or −17 for Hg 5d and As 4s. A shell may have gaps between its marks, so its centre is a mean and needn't be a level. Weight in a distant band can pull a mark far out, and the centre too.", "The shares of the highest filled and the lowest empty state are means over any states that are degenerate with them. Those within 0.3 eV can differ, since a flatter band nearby can outweigh that state.", "These states are calculated without spin–orbit coupling, which would split Hg 5d.", "The remaining notes are on the crystal's structure and ground state.", "The gap in r²SCAN is typically 20 to 30% too narrow, by our tests."], "structure": {"cell": {"a": 7.06, "b": 9.103, "c": 10.538, "beta": 122.09}, "sites": [["Hg", "4e", 0.0415, 0.131, 0.0524], ["Hg", "4e", 0.2292, 0.0089, 0.4867], ["Hg", "4e", 0.3422, 0.1383, 0.845], ["As", "4e", 0.2985, 0.7405, 0.2907], ["O", "4e", 0.0469, 0.6781, 0.2468], ["O", "4e", 0.1433, 0.1372, 0.6157], ["O", "4e", 0.3299, 0.7313, 0.1433], ["O", "4e", 0.3454, 0.5824, 0.8553], ["O", "4e", 0.4894, 0.1315, 0.0749]], "relaxed_in": "r²SCAN", "starting_structure": "a calculated one from the Materials Project"}, "values": {"filled_shells": {"Hg 5d": {"electrons_per_atom": 9.8, "centre_eV": -5.11, "lower_mark_eV": -6.4, "upper_mark_eV": -3.2}, "As 4s": {"electrons_per_atom": 0.5, "centre_eV": -8.81, "lower_mark_eV": -9.2, "upper_mark_eV": -5.5}, "As 4p": {"electrons_per_atom": 1.2, "centre_eV": -4.9, "lower_mark_eV": -6.8, "upper_mark_eV": -2.5}, "O 2p": {"electrons_per_atom": 5.1, "centre_eV": -2.83, "lower_mark_eV": -6.6, "upper_mark_eV": -0.7}}, "shares_within_0.3_eV_of_the_valence_band_top_percent": {"O 2p": 60, "Hg 5d": 10, "the rest": 30}, "shares_within_0.3_eV_of_the_conduction_band_bottom_percent": {"O 2p": 24, "Hg 5d": 6, "As 4s": 3, "the rest": 66}, "shares_of_the_highest_filled_state_percent": {"O 2p": 54, "Hg 5d": 5, "the rest": 41}, "shares_of_the_lowest_empty_state_percent": {"O 2p": 22, "Hg 5d": 6, "As 4s": 3, "the rest": 69}}, "ground_state": {"method": "r²SCAN", "program": "our DFT code", "energy_above_hull_meV_per_atom": 0, "magnetic_order": "none"}, "notes_on_the_results": {"notes": ["The rest of the states lies in shells that aren't named, such as most elements' outer s, or in no orbital, as between the atoms. At the conduction-band bottom and highest filled state it is so large that the named shells are a poor description. Most metals' empty p shells aren't projected on, so their neighbours' counts and shares take in part of that weight."]}, "run_times": {"this_property": ["Our DFT code, r²SCAN single point with density of states (36 atoms, 36 k-points, 336-point k-mesh for the density of states): 2.2 min on 16 vCPUs (Intel Xeon)."]}}